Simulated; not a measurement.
{"formula": "Pb4SeCl6", "space_group": "Cm", "property": "spin–orbit splittings at the band edges", "method": {"name": "r²SCAN with spin–orbit coupling", "program": "dft", "known_error": "In our tests on 11 semiconductors with no atom heavier than tellurium, r²SCAN's split-off energies were typically 5% under the measured ones (in Carrier and Wei, arXiv:cond-mat/0403409), while its gaps are usually too narrow, and its spin splittings have had only one test against measurement (Sakano et al., arXiv:1205.3005)."}, "notes": ["The bands, and so the gap, were made self-consistent with spin–orbit coupling, with no atom moved.", "Coordinates of k are in the reciprocal axes of the conventional cell.", "The remaining notes are on the crystal's structure and ground state.", "Without spin–orbit coupling, the gap in r²SCAN+rVV10 of a halide of Tl or Pb is typically about 10% too narrow.", "With spin–orbit coupling a gap in r²SCAN+rVV10 is usually too narrow, so it needn't be nearer the real one than the gap without."], "caution": "The crystal's structure or ground state is in some doubt; see the notes after the results.", "structure": {"cell": {"a": 17.168, "b": 4.293, "c": 9.289, "beta": 120.96}, "sites": [["Pb", "2a", 0, 0, 0], ["Pb", "2a", 0.2553, 0, 0.5071], ["Pb", "2a", 0.4927, 0, 0.4761], ["Pb", "2a", 0.724, 0, -0.0348], ["Se", "2a", 0.5148, 0, 0.8107], ["Cl", "2a", 0.1367, 0, 0.6611], ["Cl", "2a", 0.1964, 0, 0.1392], ["Cl", "2a", 0.378, 0, 0.0889], ["Cl", "2a", 0.6219, 0, 0.3352], ["Cl", "2a", 0.8123, 0, 0.7466], ["Cl", "2a", 0.866, 0, 0.4105]], "relaxed_in": "r²SCAN+rVV10", "starting_structure": "a calculated one from the Alexandria database"}, "values": {"r²SCAN_gap_without_the_coupling_eV": 2.48, "r²SCAN_gap_with_the_coupling_eV": 1.96, "valence_top_at": "near k = (0.42, 0.1, −0.58)", "conduction_bottom_at": "near k = (0.97, 0, −0.02)", "valence_spin_splitting_meV": 120, "conduction_spin_splitting_meV": 15, "conduction_spin_splitting_coefficient_α_eV_Å": 0.3}, "ground_state": {"method": "r²SCAN+rVV10", "program": "dft", "energy_above_hull_meV_per_atom": 28, "magnetic_order": "none"}, "notes_on_the_results": {"notes": ["Without the coupling, neither edge is a threefold level that lies clear of the other bands, so no split-off energy is given.", "Spins at the valence edge: the band's two branches lie 120 meV apart, with their spins roughly along [1 0 1]. The edge is a valley away from the k-points at which time reversal makes them meet, so it has no linear coefficient. Of such points the band comes nearest to the edge at the zone-boundary point k = (1, 0, −0.5), 70 meV lower, near which its branches part by 2αk, with α of 0.59 eV Å along [0 1 0], 0.17 roughly along [1 0 −2], and next to nothing at right angles to both.", "Spins at the conduction edge: the band's two branches lie 15 meV apart. The edge lies 0.026 Å⁻¹ from the zone-boundary point k = (1, 0, 0), where time reversal makes them meet, and 3.3 meV lower than the band there. Near that point they part by 2αk, with a linear coefficient α of 0.30 eV Å roughly along [2 0 3], 0.16 along [0 1 0], and next to nothing at right angles to both. The spins keep mostly to one axis, along [0 1 0]. Their component along it makes up 95% of their squared length, with each direction of k weighted by its splitting squared. But the spin–orbit field that splits the branches keeps less to one axis than the spins do, since they follow it more fully along some axes than along others. The field's share, which is the largest α² over the sum of α² along α's three principal axes, is 77%, and counts as the overall share. Rashba's pattern makes up 33% of the spins' squared length, with the same weights.", "The remaining notes are on the crystal's structure and ground state.", "The crystal's relaxation moved far from the starting structure."]}, "run_times": {"this_property": ["r²SCAN single point, 2 runs (11 atoms): 18 s (40 k-points) and 38 s (135 k-points) on 4 vCPUs (Intel Xeon).", "r²SCAN single point with band energies (11 atoms, 40 k-points, bands at 87 k-points): 17 s on 16 vCPUs (Intel Xeon).", "r²SCAN single point with band energies, 2 runs (11 atoms, 40 k-points): 22 s (bands at 11 k-points) and 44 s (bands at 32 k-points) on 4 vCPUs (Intel Xeon).", "r²SCAN+SOC single point with band energies (11 atoms, 40 k-points, with a search for the band edges over many further k-points): 1.8 min on 16 vCPUs (Intel Xeon).", "Together these used 41 vCPU-minutes."]}}